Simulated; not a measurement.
{"formula": "YTe2", "space_group": "C2/m", "property": "band gap", "method": {"name": "HSE06, without phonons or spin–orbit coupling, but for the values that name the coupling", "program": "dft", "known_error": "In our tests HSE06 closed several narrow gaps, of up to 0.3 eV, and an optical one of 0.75 eV. A zero can also be false where the real crystal has a lower symmetry."}, "notes": ["The calculation keeps the crystal's symmetry, so it could miss a gap that needs orbitals or charges to order, or atoms to pair."], "caution": "The crystal's structure or ground state is in some doubt; see the notes after the results.", "structure": {"cell": {"a": 11.001, "b": 4.125, "c": 9.121, "beta": 120.07}, "sites": [["Y", "4i", 0.1658, 0, 0.1938], ["Te", "4i", 0.1375, 0, 0.5287], ["Te", "4i", 0.4144, 0, 0.113]], "relaxed_in": "r²SCAN+rVV10", "starting_structure": "a calculated one from the Alexandria database"}, "values": {"band_gap_eV": 0.0, "band_gap_with_spin_orbit_eV": 0.0}, "ground_state": {"method": "r²SCAN+rVV10", "program": "dft", "energy_above_hull_meV_per_atom": 47, "band_gap_eV": 0.0, "band_gap_with_spin_orbit_eV": 0.0, "magnetic_order": "none"}, "notes_on_the_results": {"notes": ["The bands touch, cross or nearly do, so any gap is under 0.05 eV.", "The band edges aren't followed once the gap has closed, so how far the bands overlap or have crossed is unknown.", "When HSE06 is made self-consistent with spin–orbit coupling, any gap is still under 0.05 eV.", "The remaining notes are on the crystal's structure and ground state.", "Another structure of this formula, one from Alexandria in space group Immm, lies 26 meV per atom below the crystal.", "The ground state's bands, in r²SCAN+rVV10, touch or overlap only slightly, and that functional can close a real gap."]}, "run_times": {"this_property": ["HSE06 single point with band energies (6 atoms, 100 k-points, bands at 7 k-points): 33 s on 16 vCPUs (Intel Xeon).", "HSE06+SOC single point with band energies (6 atoms, 100 k-points, bands at 3 k-points): 4.2 min on 16 vCPUs (Intel Xeon).", "Together these used 75 vCPU-minutes."]}}